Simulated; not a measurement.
{"formula": "Y12InGa6", "space_group": "Im-3", "property": "plasma frequency and Fermi velocity", "method": {"name": "r²SCAN", "program": "The DFT code and BoltzTraP2 26.3.1", "known_error": "In our tests on 28 metals, its plasma frequencies missed the measured ones by 13% in the median and were mostly too high, most of all in the magnets Fe and FeSn, at 1.7 and 2.6 times the measured."}, "notes": ["BoltzTraP2 interpolated the bands from 159 irreducible k-points. The sums over the Fermi surface are at 300 K, without spin–orbit coupling. The plasma frequency is Drude's, unscreened. All electrons are taken to have one mean free path λ, which isn't calculated. Correlations that make electrons heavier are left out."], "structure": {"cell": {"a": 10.112}, "sites": [["Y", "24g", 0, 0.1896, 0.2966], ["In", "2a", 0, 0, 0], ["Ga", "12e", 0.1207, 0, 0.5]], "relaxed_in": "r²SCAN", "starting_structure": "a calculated one from the Alexandria database"}, "values": {"plasma_frequency_eV": 0.82, "rms_fermi_velocity_1e5_m_per_s": 0.91, "resistivity_times_mean_free_path_1e-16_ohm_m2": 78.9}, "ground_state": {"method": "r²SCAN", "program": "dft", "energy_above_hull_meV_per_atom": 107, "magnetic_order": "none"}, "notes_on_the_results": {"notes": ["On their own k-mesh, these sums have 0.86 states per eV and atom at the Fermi level."]}, "run_times": {"this_property": ["r²SCAN single point with band energies, 7 runs (19 atoms, 5×5×5 k-mesh): from 7 s (bands at 35 k-points) to 1.7 min (bands at 320 k-points) on 16 vCPUs, summing to 5.2 min.", "BoltzTraP2, band interpolation and Boltzmann transport, 4 runs (19 atoms): from 3 s (9 bands, 18 irreducible k-points) to 7 s (10 bands, 159 irreducible k-points) on 4 vCPUs (AMD EPYC), summing to 16 s.", "Together these used 85 vCPU-minutes."]}}